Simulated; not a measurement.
{"formula": "La2ScPt3Sn4", "space_group": "P-4m2", "property": "Bader charges", "method": {"name": "r²SCAN, with Bader's analysis of the density", "program": "our DFT code", "known_error": "In our tests on over 100 crystals, our DFT code's and VASP's mean charges of an element differed by 0.01 e in the median, and by about 0.3 e at most, in perchlorates, where our DFT code's match a calculation with all the electrons."}, "notes": ["Sites are numbered by element in the order of the structure's list, and are given only where an element's atoms differ by 0.05 e or more.", "A Bader charge is not an oxidation state: in a salt it's usually smaller, and in an alloy it also counts how the atoms share the space.", "Our own script averages the atoms' charges, and gives any maximum of the density on a bond between two like atoms of a non-metal or metalloid to those atoms.", "Electrons between the atoms, as in an electride, count as an atom's unless the density has a maximum there.", "The values leave out spin–orbit coupling."], "values": {"mean_charges_e": {"La": 1.6, "Sc": 1.51, "Pt": -1.51, "Sn": -0.05}, "charges_of_unlike_sites_e": {"Sn1": 0.5, "Sn2": 0.5, "Sn3": -0.59}, "mean_basin_volumes_Å3": {"La": 23.3, "Sc": 12.3, "Pt": 27.5, "Sn": 23.5}}, "structure": {"cell": {"a": 4.47, "c": 11.787}, "sites": [["La", "2g", 0, 0.5, 0.2593], ["Sc", "1a", 0, 0, 0], ["Pt", "1b", 0.5, 0.5, 0], ["Pt", "2g", 0, 0.5, 0.6274], ["Sn", "1c", 0.5, 0.5, 0.5], ["Sn", "1d", 0, 0, 0.5], ["Sn", "2g", 0, 0.5, 0.8524]], "relaxed_in": "r²SCAN", "starting_structure": "a calculated one from the Alexandria database"}, "ground_state": {"method": "r²SCAN", "program": "our DFT code", "energy_above_hull_meV_per_atom": 94, "magnetic_order": "none"}, "run_times": {"this_property": ["Our DFT code, r²SCAN single point with Bader charges (10 atoms, 384 k-points): 54 s on 4 vCPUs (Intel Xeon)."]}}